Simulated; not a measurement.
{"formula": "CaMoO3", "space_group": "P-1", "property": "effective masses", "method": {"name": "r²SCAN+U without spin–orbit coupling or phonons, as the bare bands' conductivity masses, averaged over each edge's carriers at 300 K", "program": "The DFT code and BoltzTraP2 26.3.1"}, "notes": ["A carrier's mass is the harmonic mean over directions.", "The distance to the next band is the least at one k-point, among the states within 0.1 eV of the edge.", "The moments are held in their order, which a real crystal may have lost at 300 K. Another order, even of nearly the same energy, can halve or double a heavy mass.", "Values are capped at 50 mₑ. A heavier mass is only rough, and the interpolation's noise can make it far too light.", "These masses can depend strongly on the U, and with the same U two codes differed by a quarter in one of our tests. Real carriers in such a crystal may hop as small polarons, which are left out.", "The remaining notes are on the crystal's structure and ground state.", "The gap in r²SCAN+U may be too narrow, but a U on Mo or W can also open a gap in a crystal that is really a metal.", "r²SCAN+U can choose the wrong magnetic order, or give one to a crystal that really has none."], "caution": "Some of these results are doubtful; see the notes after them.", "values": {"electron_mass_mₑ": 1.9, "electron_masses_by_direction_mₑ": {"along [1−10]": 0.67, "along c": 17, "at 2° from [110]": "over 50"}, "electron_density_of_states_mass_mₑ": 4.9, "effective_density_of_conduction_states_at_300_K_per_cm3": 2.7e+20, "distance_to_the_next_conduction_band_of_its_spin_eV": 0.05, "hole_mass_mₑ": 4.8, "hole_masses_by_direction_mₑ": {"at 17° from the normal to the ab plane": 3.0, "at 17° from [110]": 3.6, "at 2° from [1−10]": 45}, "hole_density_of_states_mass_mₑ": 8.4, "effective_density_of_valence_states_at_300_K_per_cm3": 6.1e+20, "distance_to_the_next_valence_band_of_its_spin_eV": 0.0}, "structure": {"cell": {"a": 5.436, "b": 5.628, "c": 7.87, "alpha": 89.78, "beta": 89.83, "gamma": 88.64}, "sites": [["Ca", "2i", 0.004, 0.5478, 0.2513], ["Ca", "2i", 0.4813, 0.0569, 0.2499], ["Mo", "1a", 0, 0, 0], ["Mo", "1b", 0, 0, 0.5], ["Mo", "1e", 0.5, 0.5, 0], ["Mo", "1h", 0.5, 0.5, 0.5], ["O", "2i", 0.102, 0.0376, 0.7547], ["O", "2i", 0.1924, 0.2905, 0.0524], ["O", "2i", 0.195, 0.2906, 0.4503], ["O", "2i", 0.2871, 0.8069, 0.046], ["O", "2i", 0.2978, 0.7947, 0.4474], ["O", "2i", 0.4074, 0.5384, 0.7438]], "relaxed_in": "r²SCAN+U (U = 2.7 eV on Mo)", "starting_structure": "a calculated one from the Materials Project"}, "ground_state": {"method": "r²SCAN+U", "program": "dft", "energy_above_hull_meV_per_atom": 0, "magnetic_order": "antiferromagnetic"}, "notes_on_the_results": {"notes": ["Electrons: 0.67 mₑ along [1−10], 16.8 along c and 100 at 2° from [110], with a harmonic mean of 1.92. Their density-of-states mass, with all bands and valleys, is 4.91 mₑ. At the edge's own wavevector, the next band of its spin lies 0.18 eV higher. Among the states within 0.1 eV of the edge, that vertical distance falls to about 0.05 eV.", "HSE06 puts a band edge in another valley, so the masses may differ from these.", "The magnetic cell is twice as large as the crystal's primitive cell. That folds the bands, so the next band can be the same one, brought from another wavevector."], "on_the_method": {"known_error": "We have no test on magnets or on bands as narrow as its holes', whose masses depend strongly on the functional and the U, and whose real carriers often hop as small polarons."}}, "run_times": {"this_property": ["r²SCAN+U single point with band energies, 7 runs (40 atoms, 90 k-points, spin-polarised): from 59 s (bands at 1 k-point) to 4.3 min (bands at 320 k-points) on 16 vCPUs (AMD EPYC), summing to 18 min.", "BoltzTraP2, band interpolation and Boltzmann transport (40 atoms, 24 bands, 646 irreducible k-points): 35 s on 4 vCPUs (AMD EPYC).", "Together these used 4.7 vCPU-hours."]}}